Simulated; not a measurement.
{"formula": "TlCrPuO6", "space_group": "P-31c", "property": "relaxed structure and formation energy", "method": {"name": "r²SCAN", "program": "dft", "known_error": "On compounds of Pa to Cm in our tests, with or without rVV10, it missed over 50 measured formation enthalpies by 0.07 to 0.08 eV per atom and 147 volumes by 2.2% on average."}, "notes": ["A learned potential took the relaxation's first steps, and DFT finished it. No distortion of lower symmetry was looked for, except any that an order of spins or orbitals brings, so the crystal may be unstable against one.", "The values with spin–orbit coupling rest on a further run, with no atom moved and the spins started along c. All the others leave it out. With Pa to Cm we haven't tested the coupling's effect on the formation energy against measurement, and it can differ much between functionals and between programs.", "The hull is built from a list of measured and predicted phases of these elements, in the same method. Most of those were relaxed by a learned potential and then loosely by DFT, which in a few left the potential's cell as it was.", "In our tests the cohesive energies of 22 transition metals missed by 0.4 eV per atom on average, and a compound carries its elements' errors in proportion.", "In our tests the cohesive energies of Th to Cm missed by up to 1 eV per atom.", "Without spin–orbit coupling, which lowers free atoms of Tl, Pb, Bi and Po, the cohesive energy is too high.", "The density takes Pu's mass number as 244.", "Our list of phases has no other structure of this formula, so none was compared.", "A partly filled 5f shell has several states in r²SCAN, and a calculation can end in one that is up to 0.1 eV per atom above the lowest, with another gap and another ranking of the magnetic orders.", "The moments on plutonium are the spins alone, without the orbital moment, which opposes the spin and is usually as large or larger. The real moments on plutonium, and their order, may be quite different, or they may vanish.", "Plutonium has no stable isotope, so this crystal is radioactive.", "r²SCAN can choose the wrong magnetic order, or give one to a crystal that really has none."], "caution": "Some of these results are doubtful; see the notes after them.", "values": {"formation_energy_eV_per_atom": -2.026, "energy_above_hull_meV_per_atom": 176, "cohesive_energy_eV_per_atom": 4.9, "band_gap_eV": 0.43, "gap_is_direct": false, "least_direct_gap_eV": 0.47, "density_g_per_cm3": 8.65, "volume_Å3_per_atom": 12.72, "magnetic_order": "ferromagnetic", "kind_of_order_is_decided_in_this_method": false, "net_moment_μB_per_formula_unit": 5.0, "formation_energy_with_spin_orbit_eV_per_atom": -2.059, "band_gap_with_spin_orbit_eV": 0.35, "dimensions_of_bonding": 3, "is_polar": false, "nearest_neighbours_Å": {"Cr–O": 1.95, "Pu–O": 2.08, "Tl–O": 2.28}, "neighbours": {"Tl": "6 O at 2.28 Å [TlO₆ octahedron]", "Cr": "6 O at 1.95 Å [CrO₆ octahedron, angles 85 to 93°]", "Pu": "6 O at 2.08 Å [PuO₆ octahedron, angles 78 to 96°]", "O": "1 Cr at 1.95 Å, 1 Pu at 2.08 Å and 1 Tl at 2.28 Å"}, "shortest_distances_of_other_pairs_Å": {"Cr–Pu": 3.06, "Tl–Cr": 3.86, "Tl–Pu": 3.86}, "lowest_mixture_of_other_formulas": [{"formula": "TlCrO4", "space_group": "Pnma", "share_of_atoms": 0.667, "formation_energy_eV_per_atom": -1.513, "structure_is_from": "the Materials Project"}, {"formula": "PuO2", "space_group": "Fm-3m", "share_of_atoms": 0.333, "formation_energy_eV_per_atom": -3.581, "structure_is_from": "the Materials Project"}], "energy_above_that_mixture_meV_per_atom": 176}, "structure": {"cell": {"a": 5.294, "c": 9.435}, "sites": [["Tl", "2b", 0, 0, 0], ["Cr", "2c", "1/3", "2/3", 0.25], ["Pu", "2d", "2/3", "1/3", 0.25], ["O", "12i", 0.0179, 0.3648, 0.1366]], "relaxed_in": "r²SCAN", "before_relaxation": {"source": "a calculated one from the Alexandria database", "space_group": "P-31c", "cell": {"a": 5.371, "c": 9.658}, "sites": [["Tl", "2b", 0, 0, 0], ["Cr", "2c", "1/3", "2/3", 0.25], ["Pu", "2d", "2/3", "1/3", 0.25], ["O", "12i", 0.0071, 0.3599, 0.1376]]}}, "notes_on_the_results": {"notes": ["Through its 6 O, Tl shares corners with 6 Cr and 6 Pu. Through its 6 O, Cr shares edges with 3 Pu, and corners with 6 Tl. Through its 6 O, Pu shares edges with 3 Cr, and corners with 6 Tl.", "The formation energy is relative to hcp Tl, antiferromagnetic bcc Cr, distorted δ-Pu (not its usual form, antiferromagnetic in r²SCAN, unlike the real metal) and O₂ molecules.", "The magnetic order is undecided, since the lowest states are too close to rank with confidence.", "The gap depends on the order: in r²SCAN and on the same k-points, another state, with opposed spins and no net moment, has a gap that is 0.07 eV wider.", "The band gap is indirect, from a point near k = (0.62, −0.27, 0.38) to a point near k = (0.34, 0.33, 0.16). Both edges of the gap belong to the majority spin. The least direct gap within one spin lies at a point near k = (0.34, 0.33, 0.16). r²SCAN puts the filled 5f levels of plutonium too high and the empty ones too low, so the real gap may be much wider than r²SCAN's, as it was by 1.5 to 2 eV in our tests of three dioxides. Here k is in the reciprocal axes of the conventional cell.", "Spin–orbit coupling changes the gap by at most a third, and on average narrows the direct gaps by under a third of the least one, so the bands are taken not to be inverted by it.", "A run with spin–orbit coupling can settle in several states, so it was started both afresh and from the saved density of a run without the coupling. The start from the density gives the values with the coupling, since it ended 146 meV per Pu atom below the fresh start, which had a gap of 0.07 eV. These starts can't rule out a still lower state. Each run that read the density was on the DFT code, and its time includes a repeat of the run that saved it."]}, "run_times": {"relaxation_and_ground_state": ["The learned potential PET-OMat, first guess at the structure, which DFT may not use (18 atoms): 9 s on 4 vCPUs (Intel Xeon).", "r²SCAN single point, 11 runs (18 atoms): from 13 s (75 k-points, light settings) to 1.8 min (75 k-points, spin-polarised, light settings) on 4 vCPUs (Intel Xeon), summing to 8.3 min.", "r²SCAN single point, 29 runs (spin-polarised): from 14 s (36 atoms, 50 k-points, light settings) to 7.1 min (72 atoms, 48 k-points) on 16 vCPUs, summing to 45 min.", "r²SCAN relaxation, 3 runs (spin-polarised): from 63 s (18 atoms, 75 k-points, 6 steps) to 51 min (72 atoms, 24 k-points, 15 steps) on 16 vCPUs (Intel Xeon), summing to 59 min.", "r²SCAN single point with band energies, 4 runs (18 atoms, spin-polarised): from 26 s (75 k-points, bands at 17 k-points) to 49 s (192 k-points, bands at 48 k-points) on 16 vCPUs (Intel Xeon), summing to 2.5 min.", "r²SCAN+SOC single point with band energies, 4 runs (18 atoms, 75 k-points): from 2.3 min (bands at 17 k-points) to 8.7 min (with a search for the band edges over many further k-points) on 16 vCPUs (Intel Xeon), summing to 20 min.", "Together these used 34 vCPU-hours."]}}